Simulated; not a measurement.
{"step": "Rh(EtCp)(chd)* → Rh(chd)* + (EtCp)*", "abbreviations": {"EtCp": "ethylcyclopentadienyl, C7H9", "chd": "1,3-cyclohexadiene, C6H8"}, "face": "Rh(100)", "about": "Part of a network of reactions for the thermal atomic layer deposition of Rh on itself. The slab was cut from the crystal at rev-vdW-DF2's lattice (a = 3.811 Å), and is 7.6 Å thick, with its lowest 60% of atoms held. In rev-vdW-DF2 its surface energy is 14% above that of the lowest face that was tried, (111). In rev-vdW-DF2's tests of this slab with Cl, CO and an adatom, a finer k-mesh than the energies' moved an energy of adsorption by up to 0.01 eV (0.6%), a wider cell (where the site was the same) by 0.007 eV (0.4%), and more held layers by 0.02 eV (1.1%), where the percentages are of those energies' mean size.", "method": "Plane-wave PAW DFT in our DFT code. rev-vdW-DF2 made the structures and vibrations, from starts that learned potentials proposed, and r²SCAN+rVV10, optB88-vdW and RPBE are single points on those structures. optB88-vdW is close kin to rev-vdW-DF2, so their agreement shows little, and RPBE has no dispersion, so it binds large fragments too weakly. A star marks what is adsorbed. Each fragment is alone in its cell on a clean face, where a film that grows is crowded and rough. Energies are electronic, with no zero-point energy unless they say so. The slab is Rh125, with its lowest 75 atoms held, in a cell of 1.82 nm² by 27.5 Å, with a dipole correction. Its k-mesh is 2×2 shifted for structures and 3×3 shifted for energies, which are extrapolated from a Gaussian smearing of 0.2 eV. Each energy had a search for lower electronic states. rev-vdW-DF2's also tested for a magnet, and the other methods have spin only where it found one. Wavenumbers are with the slab held still, so by the reduced mass the stretch of a bond to one of its atoms is too low, by up to about half where that atom is much the lighter. Reactants and products are each at their lowest found, and apart, from runs that aren't among those timed here. For a metal complex that any cycle doses, a whole silane, H2, O2, O3 and N2O, that is only among the forms in which it lands from the gas. Free molecules and solids were relaxed in rev-vdW-DF2 too, in cells and meshes of their own, and each method has one cutoff for them and the slab. Atoms count as bonded within 1.22 times the sum of their covalent radii plus 0.1 Å, and hollows of different stacking aren't told apart.", "search": "The learned potential PET-MAD began 64 scans, and refined the lowest, which it also tried at 24 other places. Another learned potential climbed from 32 copies of the lowest tops. DFT tried 4 of the lowest paths, and a lower one may exist. Moves between sites and conformers are taken to be faster than the step. One calculator jumped between all these structures, which is the likely cause of any warning on its trajectory's energy.", "known_errors": ["Against 15 barriers of small molecules on Ru, Rh, Ir and NiAl, derived from measurements (three are those of functionals that match molecular beams, one of them RPBE), the mean absolute error was 0.41 eV (46% of the mean size) in rev-vdW-DF2, 0.50 (55%) in r²SCAN+rVV10, 0.35 (39%) in optB88-vdW and 0.16 (18%) in RPBE. On average rev-vdW-DF2 put the 7 from the gas 0.56 eV (77%) too low, the 5 splittings on the surface 0.29 eV (31%) too low and the 3 recombinations 0.28 eV (22%) too high. In rev-vdW-DF2, 29 differences between them of over 0.2 eV (0.87 on average) were 58% off, and 86% had the right sign. So rev-vdW-DF2 missed our pass mark (0.2 eV and 25%, with differences under 50% off and 85% right in sign). RPBE met it. Trends between faces are barely tested. No measured case had a halogen, a precursor or a large ligand, or was on Mo or a silicide.", "In all 26 whole reactions that were checked against tabulated enthalpies (of metal halides, carbonyls and RuO₄), all four methods put the way from the gaseous precursor to the film too far uphill, by a mean 1.6 to 1.9 eV a molecule (47% to 57% of the mean size). Their spread doesn't show this error, and how it's shared among the steps is unknown.", "A random 162 steps were searched again on PET-MAD alone, about three times as hard and from another seed. In rev-vdW-DF2 its top was over 0.1 eV lower (about 14% of a typical barrier) in 24, and that much higher in 11. Only 10 of the lower ones were converged saddles that lead to the products, and those were at most 0.5 eV lower.", "As a test of the program alone, VASP made r²SCAN+rVV10 single points on the same structures for 1099 steps of smaller fragments without spin. Its barriers differed from our DFT code's by a mean 0.004 eV (0.6% of their mean size), and by at most 0.03."], "outcome": "On the lowest proposed path DFT couldn't converge this step's saddle, so the barrier is only an estimate, which may be too high or too low. The top is no stationary point: DFT relaxed it with its reacting coordinates held where PET-MAD's path was highest, and with springs on any other bond within the adsorbate that was about to part. Its distances from the slab were held too, as a first relaxation slid away from that point or was otherwise unsound. ", "reaction_energy_eV": {"rev-vdW-DF2": -2.87, "r²SCAN+rVV10": -3.12, "optB88-vdW": -2.83, "RPBE": -2.03, "range": "1.09 eV, 40% of their mean size (0.29 eV without RPBE)", "signs": "agree"}, "in_rev-vdW-DF2": {"apart": {"Rh(EtCp)(chd)*": "C to 1 Rh (×5)", "Rh(chd)*": "Rh to 4 Rh; C to 1 Rh (×2)", "(EtCp)*": "C to 1 Rh (×5)"}, "at_the_top": {"bonds_to_the_slab_Å": {"C9–Rh(s)": [2.22], "C10–Rh(s)": [2.11], "C12–Rh(s)": [2.16], "C14–Rh(s)": [2.17], "C16–Rh(s)": [2.29]}, "own_bonds_Å": {"C2–C6": 1.52, "C6–C9": 1.52, "C9–C10": 1.49, "Rh1–C12": 2.47, "C10–C12": 1.49, "Rh1–C14": 2.19, "C12–C14": 1.49, "Rh1–C16": 2.27, "C9–C16": 1.47, "C14–C16": 1.48, "Rh1–C18": 2.13, "Rh1–C20": 2.15, "C18–C20": 1.43, "Rh1–C22": 2.11, "C20–C22": 1.44, "C22–C24": 1.51, "C24–C27": 1.54, "Rh1–C30": 2.1, "C18–C30": 1.44, "C27–C30": 1.52}, "bader_charge_e": 0.09, "bader_charges_e": {"Rh1": 0.46, "C2": 0.01, "C6": 0.05, "C9": -0.1, "C10": -0.1, "C12": -0.17, "C14": -0.21, "C16": -0.18, "C18": -0.08, "C20": -0.08, "C22": -0.05, "C24": 0.05, "C27": 0.05, "C30": -0.06}, "work_function_eV": {"clean": 5.37, "with_it": 3.92}, "d_band_centre_of_the_bonded_atoms_when_clean_eV": -1.69, "largest_move_of_a_slab_atom_Å": 0.16, "wavenumbers_cm-1": "28 31 43 50 62 81 91 101 121 126 148 150 208 232 243 307 352 381 388 401 405 432 498 509 542 560 577 585 669 695 741 763 775 796 810 816 823 833 851 861 887 897 917 930 952 974 985 993 998 1025 1047 1053 1095 1097 1123 1151 1164 1209 1218 1227 1238 1243 1248 1301 1309 1320 1333 1353 1382 1398 1406 1407 1426 1435 1436 1444 2780 2884 2897 2906 2918 2956 2968 2972 2975 2982 3006 3011 3032 3034 3082 3088 3095"}}, "notes": ["Rh(EtCp)(chd)* is taken as it lands from the gas, with no full bond from its Rh to the slab. A form with one may be much lower, and may be the one in which it lands on another face.", "Whatever has over nine atoms other than H is in a wider cell than the rest. Each energy is taken against its own cell's clean slab.", "In RPBE the reactant lies above the free molecule at this structure, so that method's rates here mean little."], "run_times": ["a search for a fragment's poses with the learned potential PET-MAD (156 atoms): 2,866 s on 16 vCPUs (Intel Xeon).", "a search for a step's saddles with the learned potential PET-MAD (156 atoms): 8,662 s on 16 vCPUs (AMD EPYC).", "rev-vdW-DF2 search for a saddle and its ends in our DFT code, with the learned potential PET-MAD choosing the steps (156 atoms): 7,199 s on 16 vCPUs (AMD EPYC).", "rev-vdW-DF2 relaxation of a slab in our DFT code (125 atoms): 209 s on 16 vCPUs (Intel Xeon).", "a run of our DFT code that needed more memory, 2 runs (125 to 156 atoms): 206 to 1,071 s each on 16 vCPUs (AMD EPYC, Intel Xeon).", "rev-vdW-DF2 single point on a slab in our DFT code, with a search for lower electronic states, 2 runs (125 to 156 atoms): 730 to 957 s each on 32 vCPUs (AMD EPYC, Intel Xeon).", "r²SCAN+rVV10 single point on a slab in our DFT code, with a search for lower electronic states, 2 runs (125 to 156 atoms): 551 to 1,058 s each on 16 vCPUs (Intel Xeon).", "optB88-vdW single point on a slab in our DFT code, with a search for lower electronic states, 2 runs (125 to 156 atoms): 224 to 243 s each on 16 vCPUs (AMD EPYC).", "RPBE single point on a slab in our DFT code, with a search for lower electronic states, 2 runs (125 to 156 atoms): 101 to 303 s each on 16 vCPUs (AMD EPYC, Intel Xeon).", "rev-vdW-DF2 single point on a slab in our DFT code, with a search for lower electronic states (125 atoms): 273 s on 16 vCPUs (Intel Xeon).", "searches for saddles and their ends with a learned potential, and not DFT (156 atoms): 15 s on one shared H100.", "rev-vdW-DF2 relaxation of a held top in our DFT code, with the learned potential PET-MAD choosing the steps (156 atoms): 468 s on 16 vCPUs (Intel Xeon).", "rev-vdW-DF2 force constants of an adsorbate by finite differences in our DFT code, 6 runs (156 atoms): 1,491 to 3,035 s each on 16 vCPUs (AMD EPYC, Intel Xeon)."]}